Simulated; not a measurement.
{"property": "capture of carriers at a defect's level", "host": "Hf₀.₅Zr₀.₅O₂ in hafnia's polar orthorhombic form, with Hf and Zr in alternate (001) planes", "formula": "HfZrO4", "space_group": "Pc", "defect": "a vacancy of O next to a vacancy of Zr", "symbol": "v_O–v_Zr", "level": "(+1/0)", "lies_on": "site 2 of O's 4 kinds (2 Hf and 1 Zr at a mean 2.11 Å in the crystal)", "method": "Every value is calculated by DFT, and not measured, in our plane-wave PAW DFT code. Each is under its method's name: the screened hybrid HSE06; DD-r²SCAN, which is r²SCAN with a share of 1/ε∞ = 0.205 of unscreened exact exchange; the middle-range hybrid HISS; or plain r²SCAN, whose gap is too narrow. The cell has 144 sites, on r²SCAN's lattice, with one mean-value k-point and smooth cutoffs centred on 510 eV (HSE06 and HISS) and 540 eV (DD-r²SCAN and r²SCAN). Each charge's start came from a search of many sites, shapes and spins in r²SCAN and HSE06, on an earlier build. HSE06 relaxed those starts. To find two states that a downhill path joins, one charge's structure is then given the other charge and relaxed. Each method relaxed both states at those spins, and followed each along the line through the minima, with closed shells kept unpolarised. Lower electronic states were searched for at both minima's structures, and not at the other points. The points take a looser SCF tolerance than the default, which moved a test's energy by under 0.2 meV. Where the carrier leaves its orbital on the defect, the difference of the two curves is extended as a straight line. Levels have Kumagai and Oba's correction (Phys. Rev. B 89, 195205), and count from that method's own band edges. The ions beyond the cell are added, as a second vibration that a point charge displaces, to the relaxation energies, Huang–Rhys factors, light, barriers and cross-sections. Cross-sections follow Alkauskas, Yan and Van de Walle (Phys. Rev. B 90, 075202), on each method's anharmonic curves. All take HSE06's electron–phonon coupling with the bands within 26 meV of the edge, uncorrected for the cell's charge, and a point charge's Sommerfeld factor at HSE06's harmonic mean mass. That analysis is by our own code. There is no spin–orbit coupling, dispersion term, vibrational entropy or narrowing of the gap by vibrations.", "lab_check": {"result": "This kind missed most of the marks that were set before it was compared with measurements. Only its levels passed. The figures are HSE06's, mostly for Si, Ge and GaN, and no gate oxide or silicon nitride was checked.", "levels": "Passed in HSE06 and DD-r²SCAN, and missed in the other two. 55 of 57 were found, and missed by 0.13 eV on average (10% of the gap), and by up to 0.67. DD-r²SCAN's missed by 0.13, HISS's by 0.18 and r²SCAN's by 0.28. Differences within a host missed by 0.14 eV, which is 90% of their mean size, though those over 0.2 eV had the right sign in 93% of pairs. The only three in oxides (Ga₂O₃ and ZnO) were all about 0.4 eV too shallow (34 to 71% of their depth). HSE06's gaps of GaN and AlN are 8% too narrow, and the other hybrids' 5 to 16% too wide. Oxides' gaps may be further off.", "relaxation_energies": "Missed. 20 were too large by 0.17 eV on average (53% of the measured mean), as an offset and not a factor, and the other hybrids' were larger still. In GaN about 0.07 eV of that comes from how the measured ones are defined. Changes within a host were good to 28%, and those over 0.1 eV had the right sign in 96% of pairs. Ten phonon energies were 37% too low, largely as they leave out the ions beyond the cell.", "light": "Missed. All 16 energies were too low, by 0.45 eV on average (17%; DD-r²SCAN's missed by 12% and HISS's by 11%) and by up to 1.3 in ZnO, though changes over 0.2 eV within a host all had the right sign. Ten widths in GaN were within 11% on average, but their order was unreliable.", "cross_sections": "Missed badly. 30 of 44 got a value. The 16 that release under three times their relaxation energy were off by a median factor of 10, and by up to 10⁵. The other 14 were off by a median factor of about 6,000, and by up to 10¹⁰ or more, nearly all too low, as were all 7 at attractive centres.", "barriers": "Missed. The cross-sections' own had a value for only 11, which missed by 0.02 eV on average, or as much as their size. Of the 16 classical barriers on the curves, 8 were under 0.1 eV, and the rest were 0.12 to 2.3 eV. So a high barrier or a small cross-section here doesn't show that the real capture is slow."}, "known_error": "A random sample, of 69 levels of 25 defects, was repeated in HSE06 in a cell about twice as large, at one k-point. In gaps over 2 eV the levels moved by 0.3% of the gap on average, the relaxation energies by 1.5% of their mean and the barriers by 5% of theirs. In narrower gaps those were 1.3%, 7% and 27%, the last mostly in a few cases. Cross-sections typically moved under twofold, but at worst by over 10⁵ (in Ge). By the later, fuller set of those repeats, about one in nine distances between the minima, and one in seven Huang–Rhys factors, moved by 10% or more. Searching 26 crossings in all coordinates changed their barriers by about 20% of their mean, and lowered 5 by over 0.1 eV. In a small cell, VASP's HSE06 repeated 172 sums of the two relaxation energies to 0.3% of their mean in the wider gaps, and to 0.5% in the narrower. In one more it ended in another electronic state, and was 55% higher. A barrier that rests on an extended curve is rough. Searching 61 defects again, with three times the random moves, found a lower state at 7 of their 183 stable charges (4%).", "definitions": "Q is the mass-weighted distance along the straight line from the higher charge's minimum (x = 0) to the lower's (x = 1). A charge's relaxation energy is its energy at the other's structure above its own minimum. Its phonon energy is from the cell's curvature along Q about that minimum, and its Huang–Rhys factor counts the phonons in its relaxation. A barrier on the curves is the least classical energy at which the two states meet, with the carrier at its band's edge. Tunnelling or a crossing off the line can make a real activation energy far lower, and a repulsive centre's field adds to it. Marcus's is (released − λ)²/4λ, for the mean relaxation energy λ, where the two are within twofold. A capture is inverted if it releases more than the final charge's relaxation energy. Light's energies are vertical ones, between the level and that band's edge. They're given where they lie in the gap and both charges keep the carrier on the defect, and don't show that it glows. A width is at half height, for a Gaussian. It takes one vibration along the line for all those in the cell, and so is narrower than they would give wherever soft and stiff ones both take part. A cross-section is for direct capture by many phonons alone, into one final structure, and is the coefficient over √(3kT/m), with the density-of-states mass. It leaves out capture through excited or hydrogen-like states, other vibrations, Auger capture and light, so a real one can be far larger. The carrier is taken to be in its band, though many oxides trap holes by themselves. A host's atom between the sites, with an empty site beside it, has sometimes just swung aside by about 1 Å, with its bonds whole. A small v is a vacancy.", "notes_with_values_in_HSE06_unless_they_name_another_method": ["In this host HSE06 traps a hole with no defect, about 0.35 eV from its band's edge. So a defect binds one only by as much as its level is deeper than that.", "Some of these results are doubtful; see the notes after them."], "band_gap_eV": {"HSE06": 5.62, "DD-r²SCAN": 6.33, "HISS": 6.49, "r²SCAN": 4.47}, "level_above_valence_band_eV": {"HSE06": 1.57, "DD-r²SCAN": 1.9, "HISS": 2.08, "r²SCAN": 0.79}, "distance_between_the_minima_u½Å": {"HSE06": 2.89, "DD-r²SCAN": 2.9, "HISS": 2.85, "r²SCAN": 2.78}, "longest_move_of_an_atom_Å": {"HSE06": 0.28, "DD-r²SCAN": 0.27, "HISS": 0.26, "r²SCAN": 0.27}, "part_of_each_relaxation_energy_from_ions_beyond_the_cell_eV": 0.29, "states": [{"charge": 1, "net_spin_μB": 1, "structure_in_HSE06": "One O lies between the sites, with 1 O at 1.31 Å and 1 Hf at 2.42 Å. A 7-fold site of Zr is empty, 1.56 Å from the O. A 3-fold site of O is empty, 2.54 Å from the O. A 3-fold site of O is empty, 1.10 Å from the O.", "relaxation_is_a_rough_one_from_an_extended_curve_in": "r²SCAN", "relaxation_energy_eV": {"HSE06": 1.51, "DD-r²SCAN": 1.56, "HISS": 1.67, "r²SCAN": 1.11}, "phonon_energy_meV": {"HSE06": 36, "DD-r²SCAN": 36, "HISS": 38, "r²SCAN": 34}, "Huang_Rhys_factor": {"HSE06": 38.0, "DD-r²SCAN": 39.0, "HISS": 40.0, "r²SCAN": 28.0}}, {"charge": 0, "net_spin_μB": 0, "structure_in_HSE06": "A 7-fold site of Zr is empty. A 3-fold site of O is empty. The two empty sites are 2.16 Å apart. Of the host's other atoms, these have drawn together: O–Hf from 3.28 to 2.75 Å and O–O from 2.73 to 1.45 Å. Of the host's other atoms, these have drawn apart: Zr–O from 2.16 to 3.25 Å.", "relaxation_energy_eV": {"HSE06": 1.62, "DD-r²SCAN": 1.65, "HISS": 1.72, "r²SCAN": 1.46}, "phonon_energy_meV": {"HSE06": 39, "DD-r²SCAN": 39, "HISS": 41, "r²SCAN": 37}, "Huang_Rhys_factor": {"HSE06": 38.0, "DD-r²SCAN": 38.0, "HISS": 39.0, "r²SCAN": 35.0}}], "electron_capture": {"reaction": "v_O–v_Zr(+1) + e⁻ → v_O–v_Zr(0)", "centre": "attractive", "energy_released_eV": {"HSE06": 4.05, "DD-r²SCAN": 4.43, "HISS": 4.42, "r²SCAN": 3.67}, "Marcus's_barrier_eV": {"HSE06": 0.98, "DD-r²SCAN": 1.24, "HISS": 1.09, "r²SCAN": 1.1}, "emitted_light_eV": {"HSE06": 2.43, "DD-r²SCAN": 2.78, "HISS": 2.69, "r²SCAN": 2.21}, "its_width_at_0_K_eV": {"HSE06": 0.62, "DD-r²SCAN": 0.62, "HISS": 0.64, "r²SCAN": 0.59}, "absorbed_light_that_frees_the_carrier_eV": {"HSE06": 5.56, "DD-r²SCAN": 5.99, "HISS": 6.08}, "doubts_on_the_cross_section": "An attractive centre often captures much faster through its hydrogen-like states.", "direct_multiphonon_cross_section_at_300_K_cm²": {"HSE06": 1.5e-24, "DD-r²SCAN": "under 1e-24", "HISS": "under 1e-24", "r²SCAN": 1.8e-23}, "in_HSE06": {"coupling_eV_per_u½Å": 0.012, "coupling_taken_at": "v_O–v_Zr(0)", "Sommerfeld_factor_at_300_K": 9.2, "coefficient_at_300_K_cm³_per_s": 1.3e-17, "cross_section_cm²": {"150 K": "under 1e-24", "450 K": 5.3e-23}}}, "hole_capture": {"reaction": "v_O–v_Zr(0) + h⁺ → v_O–v_Zr(+1)", "centre": "neutral", "energy_released_eV": {"HSE06": 1.57, "DD-r²SCAN": 1.9, "HISS": 2.08, "r²SCAN": 0.79}, "barrier_rests_on_an_extended_curve_in": "DD-r²SCAN, HISS and r²SCAN", "barrier_on_the_curves_eV": {"HSE06": 0.0, "DD-r²SCAN": 0.02, "HISS": 0.03, "r²SCAN": 0.03}, "Marcus's_barrier_eV": {"HSE06": 0.0, "DD-r²SCAN": 0.01, "HISS": 0.02, "r²SCAN": 0.05}, "emitted_light_eV": {"HSE06": 0.06, "DD-r²SCAN": 0.34, "HISS": 0.41}, "absorbed_light_that_frees_the_carrier_eV": {"HSE06": 3.19, "DD-r²SCAN": 3.55, "HISS": 3.8, "r²SCAN": 2.26}, "doubts_on_the_cross_section": "A value over 1.7e-14 cm² passes what s-wave scattering allows at 300 K, so it only shows that the capture is very fast.", "direct_multiphonon_cross_section_at_300_K_cm²": {"HSE06": 3.1e-14, "DD-r²SCAN": 1.7e-14, "HISS": 1.3e-14, "r²SCAN": 1.1e-14}, "its_range_among_the_hybrids_in_decades": 0.4, "in_HSE06": {"coupling_eV_per_u½Å": 0.035, "coupling_taken_at": "v_O–v_Zr(+1)", "Sommerfeld_factor_at_300_K": 1.0, "coefficient_at_300_K_cm³_per_s": 2.3e-07, "cross_section_cm²": {"150 K": 4.9e-14, "450 K": 2.2e-14}, "its_activation_energy_near_300_K_eV": -0.02}}, "agreement_between_methods": {"the_level_lies": {"in the gap's lower half": "HSE06, DD-r²SCAN, HISS and r²SCAN"}, "the_lower_barrier_on_the_curves_is": {"the hole's": "HSE06, DD-r²SCAN, HISS and r²SCAN"}, "the_electron's_capture_is": {"inverted": "HSE06, DD-r²SCAN, HISS and r²SCAN"}, "the_hole's_capture_is": {"inverted": "HSE06, DD-r²SCAN and HISS", "not inverted": "r²SCAN"}, "range_of_λ_among_the_hybrids_as_percent_of_its_mean": 8}, "atoms_in_HSE06": {"orbital_that_takes_the_carrier": "By Löwdin's projections at x = 0.5 and one k-point, which can make like atoms differ, it has 58% on O1 (mostly p) and 27% on O2 (mostly p), and 1% on the half of the atoms that is furthest from the defect.", "bonds_and_near_distances_that_change_most_Å_from_+1_to_0": ["O2–Hf1 3.051 → 2.752", "Hf1–O1 2.418 → 2.119", "O5–O2 3.164 → 3.437", "O2–O4 4.179 → 4.415", "O5–O1 3.551 → 3.729", "Hf4–O2 2.366 → 2.203", "Zr2–O2 2.269 → 2.123", "O2–O1 1.308 → 1.450", "O12–Hf1 2.080 → 2.172"], "shortest_distances_between_a_vacancy's_neighbours_Å": ["O–O 1.31 → 1.45 (2.73 in the perfect crystal)", "O–O 2.67 → 2.79 (2.53 in the perfect crystal)", "O–O 2.74 → 2.75 (2.56 in the perfect crystal)", "O–O 2.80 → 2.79 (2.56 in the perfect crystal)", "O–O 2.81 → 2.81 (2.66 in the perfect crystal)", "O–O 2.96 → 2.97 (2.66 in the perfect crystal)"], "columns": "atom | place at x = 0, in Å from the defect's middle | move to x = 1, in Å | moments at x = 0 and 1, in μB | Bader charges likewise", "nearest_atoms": ["O1 | -0.23 -0.37 -0.77 | 0.12 -0.03 -0.19 | 0.57 0.00 | -0.29 -0.65", "O2 | -1.49 -0.04 -0.84 | -0.05 -0.16 -0.22 | 0.33 0.00 | -0.52 -0.80", "O3 | 1.54 -2.67 -1.33 | 0.03 -0.06 0.00 | 0.00 0.00 | -1.40 -1.40", "Hf1 | 0.23 -1.67 -2.76 | -0.06 0.06 0.08 | 0.01 0.00 | 2.76 2.77", "Hf2 | 0.41 -1.87 2.54 | -0.01 0.00 0.00 | 0.00 0.00 | 2.74 2.74", "Hf3 | -2.45 1.16 2.49 | 0.00 0.01 0.00 | 0.00 0.00 | 2.73 2.73", "Zr1 | 2.77 -1.65 0.03 | -0.04 0.00 -0.01 | 0.00 0.00 | 2.72 2.71", "O6 | -1.25 2.54 -1.51 | 0.01 0.01 0.01 | 0.01 0.00 | -1.34 -1.34", "O7 | 1.68 2.17 -1.50 | 0.02 0.04 -0.01 | 0.00 0.00 | -1.32 -1.31", "O8 | 1.83 -0.62 1.63 | 0.01 0.00 0.01 | 0.00 0.00 | -1.38 -1.38", "O9 | -1.09 -2.65 -1.38 | 0.01 -0.12 0.00 | 0.02 0.00 | -1.38 -1.38", "O10 | -1.67 -0.06 4.01 | 0.01 0.00 -0.01 | 0.00 0.00 | -1.39 -1.39", "O11 | -0.64 0.03 -3.43 | -0.04 -0.03 -0.13 | 0.00 0.00 | -1.36 -1.36", "Zr2 | -2.72 -1.77 -0.04 | 0.07 0.05 -0.05 | 0.02 0.00 | 2.72 2.74", "Hf4 | -2.30 1.15 -2.72 | 0.03 -0.03 0.04 | 0.00 0.00 | 2.77 2.79", "O12 | 1.33 -3.03 -3.88 | -0.01 0.01 0.02 | 0.00 0.00 | -1.38 -1.40"]}, "curves_in_HSE06": {"columns": "x | Q in u½Å | the cell's energy in eV above its own minimum, of v_O–v_Zr(+1) | of v_O–v_Zr(0). Brackets mark a point that the curve leaves out, as one charge's electrons are changing their state there or before it, and a dash one that wasn't obtained.", "points": ["-1.45 | -4.18 | 2.587 | 6.761", "-1.05 | -3.04 | 1.394 | 5.023", "-0.69 | -1.98 | 0.598 | 3.534", "-0.33 | -0.96 | 0.140 | 2.284", "0.00 | 0.00 | 0.000 | 1.333", "0.25 | 0.72 | 0.080 | 0.770", "0.50 | 1.44 | 0.318 | 0.352", "0.75 | 2.16 | 0.710 | 0.091", "1.00 | 2.89 | 1.226 | 0.000", "1.31 | 3.79 | (1.691) | 0.153", "1.62 | 4.66 | – | 0.617", "1.91 | 5.52 | – | 1.419", "2.21 | 6.38 | – | 2.621"]}, "host_crystal": {"primitive_cell_Å": ["0.0000 5.0511 0.0000", "-0.0077 0.0000 5.0781", "5.2654 0.0000 -0.0080"], "supercell_matrix": [[-2, 1, -1], [1, -2, -1], [-1, -2, 1]], "nearest_image_Å": 12.5, "means_over_directions_in_r²SCAN": {"optical_permittivity": 4.88, "static_permittivity": 23.6, "mean_longitudinal_optical_phonon_meV": 83}, "masses_of_one_band_and_valley_in_HSE06": {"electron": {"density_of_states": 1.8, "harmonic_mean": 1.8}, "hole": {"density_of_states": 2.5, "harmonic_mean": 1.7}}}, "notes_on_the_results": {"notes_with_values_in_HSE06_unless_they_name_another_method": ["This v_O–v_Zr(0) lies 0.20 eV above the lowest that was found at that charge, which lies on site 1 of O's 4 kinds (1 Hf and 2 Zr at a mean 2.11 Å in the crystal). The level between the two charges' lowest states, which needs a change of site, is at 1.37 eV from the valence band's edge."]}, "run_times": ["HSE06 relaxation and search for lower electronic states in our DFT code, 4 runs (142 atoms): 29 to 48 s each on one H100.", "HSE06 in our DFT code: both charges' relaxations, the points of both curves, and the searches for lower electronic states (142 atoms): 206 s on one H100.", "HSE06 relaxation of the perfect supercell, and band edges in the primitive cell, in our DFT code (144 atoms): 24 s on one H200.", "HSE06 electron–phonon couplings with the band edges in our DFT code (142 atoms): 147 s on one H100.", "DD-r²SCAN in our DFT code: both charges' relaxations, the points of both curves, and the searches for lower electronic states (142 atoms): 260 s on one H100.", "DD-r²SCAN relaxation of the perfect supercell, and band edges in the primitive cell, in our DFT code (144 atoms): 24 s on one H200.", "HISS in our DFT code: both charges' relaxations, the points of both curves, and the searches for lower electronic states (142 atoms): 257 s on one H100.", "HISS relaxation of the perfect supercell, and band edges in the primitive cell, in our DFT code (144 atoms): 34 s on one H200.", "r²SCAN in our DFT code: both charges' relaxations, the points of both curves, and the searches for lower electronic states (142 atoms): 1,026 s on 32 vCPUs (AMD EPYC 9755).", "r²SCAN relaxation of the perfect supercell, and band edges in the primitive cell, in our DFT code (144 atoms): 17 s on 32 vCPUs (AMD EPYC)."]}